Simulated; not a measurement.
{"material": "amorphous Tm₀.₇Al₀.₃O₀.₉₁N₀.₃₉ on SiGe₃", "family": "amorphous insulators on silicon, germanium and other cubic channels", "design": {"channel": "SiGe3", "host": "Tm", "guest": "Al", "share": 0.3, "nitrogen": 0.3}, "what": "one periodic stack of amorphous Tm₀.₇Al₀.₃O₀.₉₁N₀.₃₉ and SiGe₃(001), with two interfaces", "formula": "Al17Tm39Ge64N26O61Si24", "method": "A stack is periodic, with two abrupt interfaces on SiGe₃(001), and has no native oxide, interlayer, hydrogen or fixed charge. The insulator has just enough extra anions to take the electrons of the faces' cut bonds. The channel is an unstrained, ordered cell of eight atoms, and not a random alloy. The insulator was melted and quenched between the faces by the learned potential PET-MAD, with every mass set to 25 u, under restraints that keep the channel whole, its back bonds free of anions, the anions apart and the film unpolarised. Then r²SCAN relaxed it for up to about eight steps at one k-point, with the channel's inner planes held, and lined up the two sides by the potentials at their atoms. The insulator's edges are medians over 6 cells of the glass alone, which PET-MAD quenched and r²SCAN relaxed. They are from PBE0 with 1/ε∞ of exact exchange, in one snapshot of PET-MAD's zero-point and 300 K vibrations. The channel's edges are HSE06's at r²SCAN's lattice, with the valence edge raised as spin–orbit coupling raises r²SCAN's. The code is our DFT code, but for the channel's lattice and spin–orbit shift and the glass's ε∞, which are VASP's.", "check_against_measurements": {"summary": "This method failed its check, against internal photoemission from one group on 12 channels and photoemission from seven groups on silicon. Between channels, a change in the insulator's conduction edge over the channel's valence edge was 0.68 eV off (root mean square), where 0.5 was allowed and predicting no change gives 0.70. A change of insulator was 0.69 eV off for electrons, against 0.64, and 0.87 for holes, against 0.92. Without silica, both were about twice as far off as predicting no change. Against internal photoemission, the conduction edges of insulators other than silica lay 0.5 eV too low on silicon, on average, and 0.5 eV too high on germanium. Barriers for holes were 0.7 eV too high on average, and Al₂O₃'s and HfO₂'s on silicon 0.9 to 2.3 eV too high. Nine of the alloy channels weren't compared, SiGe among them. The channel's gap, which the barrier for electrons subtracts, is unchecked, as are the density, the permittivity and the bonds.", "properties": {}}, "known_limit": "Where our DFT code holds a lanthanide's 4f shell in the core, it uses pslibrary's PAW files with an added f projector. That projector was set by agreement with VASP, so a repeat in VASP isn't wholly independent.", "caveats": ["The potential feels no long-range field, and it sets where the ions near the interface end up, and so the interface's dipole. Melting eight pairs again in r²SCAN moved their mean barriers by up to 0.7 eV, and the standard errors leave that out.", "A stack has a gap if r²SCAN gives it over 0.3 eV at its one k-point. The others are averaged in, and the mean is unsound if they are the majority.", "The learned potential treated Tm as Lu. DFT has Tm with its 4f shell in the core, so the edges leave out any 4f levels.", "By our own rule, a cell is partly crystallised if its cations' strongest Bragg peak is over half a perfect crystal's. Glassy ones have 0.15 to 0.4 of it, and some lie between.", "The hybrid's gaps of these glasses can miss those of real films by about 2 eV either way. Silica's is 9.9 eV against a measured 8.9 (Afanas'ev and Stesmans, 2000)."], "this_stack": {"electron_barrier_ev": 2.473, "hole_barrier_ev": 0.909, "r2scan_gap_at_one_k_point_ev": 0.026}, "mean_of_all_stacks": {"electron_barrier_ev": 2.014, "hole_barrier_ev": 1.37, "percent_with_a_gap": 50.0}, "partly_crystallised": false, "strongest_bragg_peak_of_the_cations": 0.204, "mean_atom_of_the_channel_faces": {"bonds_to_insulator_anions": 1.75, "bonds_to_insulator_cations": 0.062, "bonds_along_the_face": 0.125, "share_with_under_four_bonds": 0.125}, "largest_force_left_ev_angstrom": 0.315, "quench_ps": 13.8, "structure_from_learned_potential": {"lattice_angstrom": [[11.229, 0.0, 0.0], [0.0, 11.229, 0.0], [0.0, 0.0, 31.408]], "sites_fractional": [["Ge", 0.9615, 0.9603, 0.4414], ["Ge", 0.2655, 0.2515, 0.4504], ["Ge", 0.9978, 0.4776, 0.44], ["Ge", 0.2614, 0.7723, 0.4526], ["Ge", 0.4946, 0.0035, 0.4465], ["Ge", 0.7477, 0.2984, 0.4521], ["Ge", 0.4641, 0.473, 0.4586], ["Ge", 0.8112, 0.7907, 0.441], ["Ge", 0.3728, 0.1256, 0.399], ["Ge", 0.3666, 0.619, 0.4082], ["Ge", 0.8625, 0.1344, 0.4078], ["Ge", 0.8839, 0.626, 0.3974], ["Si", 0.1397, 0.3658, 0.3999], ["Si", 0.1277, 0.878, 0.4016], ["Si", 0.6177, 0.3986, 0.4035], ["Si", 0.6348, 0.8788, 0.4058], ["Si", 0.2484, 0.9993, 0.3573], ["Si", 0.25, 0.5014, 0.3583], ["Si", 0.7486, 0.0038, 0.3597], ["Si", 0.749, 0.5035, 0.3575], ["Ge", 0.0006, 0.2467, 0.3596], ["Ge", 0.0097, 0.7543, 0.3558], ["Ge", 0.5046, 0.2575, 0.3592], ["Ge", 0.5027, 0.7477, 0.3626], ["Ge", 0.1264, 0.1236, 0.3128], ["Ge", 0.3736, 0.3764, 0.3128], ["Ge", 0.1264, 0.6236, 0.3128], ["Ge", 0.3736, 0.8764, 0.3128], ["Ge", 0.6264, 0.1236, 0.3128], ["Ge", 0.8736, 0.3764, 0.3128], ["Ge", 0.6264, 0.6236, 0.3128], ["Ge", 0.8736, 0.8764, 0.3128], ["Ge", 0.0014, 0.9986, 0.2671], ["Ge", 0.2486, 0.2514, 0.2671], ["Ge", 0.0014, 0.4986, 0.2671], ["Ge", 0.2486, 0.7514, 0.2671], ["Ge", 0.5014, 0.9986, 0.2671], ["Ge", 0.7486, 0.2514, 0.2671], ["Ge", 0.5014, 0.4986, 0.2671], ["Ge", 0.7486, 0.7514, 0.2671], ["Ge", 0.3736, 0.1236, 0.2225], ["Ge", 0.3736, 0.6236, 0.2225], ["Ge", 0.8736, 0.1236, 0.2225], ["Ge", 0.8736, 0.6236, 0.2225], ["Si", 0.1264, 0.3764, 0.2225], ["Si", 0.1264, 0.8764, 0.2225], ["Si", 0.6264, 0.3764, 0.2225], ["Si", 0.6264, 0.8764, 0.2225], ["Si", 0.2486, 0.9986, 0.1788], ["Si", 0.2486, 0.4986, 0.1788], ["Si", 0.7486, 0.9986, 0.1788], ["Si", 0.7486, 0.4986, 0.1788], ["Ge", 0.0014, 0.2514, 0.1788], ["Ge", 0.0014, 0.7514, 0.1788], ["Ge", 0.5014, 0.2514, 0.1788], ["Ge", 0.5014, 0.7514, 0.1788], ["Ge", 0.1264, 0.1236, 0.1341], ["Ge", 0.3736, 0.3764, 0.1341], ["Ge", 0.1264, 0.6236, 0.1341], ["Ge", 0.3736, 0.8764, 0.1341], ["Ge", 0.6264, 0.1236, 0.1341], ["Ge", 0.8736, 0.3764, 0.1341], ["Ge", 0.6264, 0.6236, 0.1341], ["Ge", 0.8736, 0.8764, 0.1341], ["Ge", 0.0025, 0.9992, 0.0843], ["Ge", 0.2428, 0.2542, 0.0853], ["Ge", 0.0044, 0.4941, 0.0899], ["Ge", 0.2462, 0.7544, 0.0865], ["Ge", 0.5066, 0.9915, 0.089], ["Ge", 0.7469, 0.2541, 0.0873], ["Ge", 0.4998, 0.4994, 0.0866], ["Ge", 0.7521, 0.7483, 0.0866], ["Ge", 0.3635, 0.1039, 0.0479], ["Ge", 0.3821, 0.6354, 0.043], ["Ge", 0.8828, 0.141, 0.0421], ["Ge", 0.8793, 0.6121, 0.0451], ["Si", 0.1131, 0.3802, 0.0392], ["Si", 0.1228, 0.8685, 0.0367], ["Si", 0.6164, 0.3704, 0.0411], ["Si", 0.6324, 0.8742, 0.0414], ["Si", 0.2714, 0.9759, 0.9953], ["Si", 0.2392, 0.5214, 0.0031], ["Si", 0.7501, 0.0199, 0.0016], ["Si", 0.7533, 0.4924, 1.0], ["Ge", 0.9615, 0.2849, 0.9833], ["Ge", 0.0184, 0.7033, 0.9914], ["Ge", 0.5098, 0.1922, 0.0013], ["Ge", 0.4929, 0.7706, 0.9907], ["Tm", 0.8431, 0.5258, 0.9106], ["N", 0.9397, 0.6843, 0.9414], ["O", 0.6871, 0.5578, 0.7606], ["N", 0.3996, 0.8627, 0.6792], ["Tm", 0.2705, 0.2548, 0.799], ["Tm", 0.3393, 0.9377, 0.5257], ["N", 0.4067, 0.1537, 0.77], ["O", 0.8597, 0.2227, 0.7816], ["Al", 0.4101, 0.3442, 0.6769], ["N", 0.8263, 0.3868, 0.9694], ["Al", 0.1012, 0.6412, 0.5954], ["O", 0.0193, 0.9334, 0.7793], ["Tm", 0.244, 0.5386, 0.7356], ["O", 0.4098, 0.0378, 0.5896], ["O", 0.1759, 0.0138, 0.5596], ["O", 0.2168, 0.6691, 0.7881], ["O", 0.3224, 0.442, 0.791], ["O", 0.3679, 0.9404, 0.885], ["O", 0.868, 0.4044, 0.4659], ["N", 0.6788, 0.2814, 0.5033], ["Al", 0.8021, 0.8775, 0.6463], ["Tm", 0.6631, 0.2817, 0.9383], ["Al", 0.1448, 0.0238, 0.78], ["Tm", 0.8311, 0.0557, 0.7464], ["Tm", 0.6245, 0.7269, 0.5944], ["O", 0.8571, 0.8844, 0.7004], ["O", 0.2373, 0.3285, 0.8746], ["N", 0.244, 0.7636, 0.5081], ["O", 0.769, 0.3324, 0.6196], ["O", 0.293, 0.2327, 0.6733], ["O", 0.6972, 0.1335, 0.5831], ["O", 0.2106, 0.0587, 0.96], ["O", 0.6602, 0.9058, 0.8939], ["N", 0.7408, 0.7803, 0.7997], ["O", 0.9348, 0.4219, 0.5645], ["Tm", 0.1401, 0.4085, 0.645], ["O", 0.8275, 0.9587, 0.9628], ["O", 0.2087, 0.709, 0.7027], ["Tm", 0.7631, 0.3764, 0.7488], ["N", 0.6421, 0.106, 0.9795], ["Tm", 0.3482, 0.6477, 0.5516], ["N", 0.1746, 0.0202, 0.662], ["N", 0.3788, 0.8855, 0.9741], ["N", 0.1052, 0.4285, 0.7144], ["O", 0.7641, 0.7084, 0.6472], ["O", 0.4749, 0.534, 0.512], ["Al", 0.7626, 0.8718, 0.8489], ["O", 0.813, 0.0189, 0.8373], ["N", 0.1498, 0.1611, 0.7465], ["Tm", 0.9081, 0.8496, 0.5484], ["Tm", 0.039, 0.7467, 0.7883], ["Tm", 0.8141, 0.2594, 0.558], ["O", 0.2667, 0.9375, 0.7621], ["O", 0.185, 0.2884, 0.5923], ["N", 0.4767, 0.5974, 0.6046], ["O", 0.0395, 0.1526, 0.8858], ["N", 0.9427, 0.9033, 0.6164], ["Tm", 0.8467, 0.5358, 0.6233], ["O", 0.4958, 0.3077, 0.6312], ["O", 0.0526, 0.5183, 0.4903], ["Tm", 0.1076, 0.3731, 0.5391], ["N", 0.4136, 0.3184, 0.4641], ["Al", 0.5167, 0.2312, 0.5035], ["O", 0.6175, 0.302, 0.7855], ["N", 0.0308, 0.592, 0.6461], ["O", 0.2267, 0.7394, 0.6096], ["Tm", 0.5183, 0.0221, 0.9175], ["N", 0.0273, 0.6309, 0.8461], ["Tm", 0.643, 0.1728, 0.6473], ["Al", 0.0092, 0.7476, 0.8909], ["Al", 0.9495, 0.4852, 0.8293], ["O", 0.1907, 0.5269, 0.5727], ["O", 0.4554, 0.8212, 0.561], ["Al", 0.8619, 0.2995, 0.6666], ["O", 0.9642, 0.6803, 0.7289], ["O", 0.7117, 0.6691, 0.8859], ["O", 0.557, 0.4184, 0.9086], ["Tm", 0.3533, 0.2143, 0.5967], ["Tm", 0.0406, 0.0726, 0.6127], ["N", 0.5016, 0.0634, 0.5004], ["Tm", 0.6939, 0.1678, 0.8286], ["Tm", 0.5101, 0.4742, 0.7716], ["N", 0.7684, 0.2004, 0.6999], ["O", 0.7046, 0.5892, 0.965], ["O", 0.762, 0.1973, 0.8936], ["O", 0.2198, 0.0803, 0.8275], ["Tm", 0.0192, 0.3053, 0.7576], ["O", 0.5288, 0.1143, 0.8592], ["O", 0.5241, 0.0828, 0.6947], ["Tm", 0.7636, 0.7055, 0.7223], ["Tm", 0.2198, 0.545, 0.8413], ["Al", 0.0788, 0.2989, 0.8715], ["O", 0.4576, 0.2928, 0.55], ["O", 0.7182, 0.5625, 0.5689], ["Tm", 0.8736, 0.5605, 0.5219], ["Al", 0.5554, 0.1816, 0.7474], ["Tm", 0.7573, 0.7846, 0.9377], ["O", 0.8385, 0.7309, 0.4923], ["O", 0.7232, 0.8508, 0.5543], ["Al", 0.624, 0.8826, 0.7746], ["N", 0.1353, 0.8456, 0.8976], ["O", 0.3431, 0.6129, 0.8871], ["Al", 0.7027, 0.6206, 0.8179], ["Al", 0.9821, 0.5317, 0.7062], ["O", 0.3155, 0.4701, 0.6696], ["O", 0.9244, 0.4709, 0.7728], ["O", 0.3137, 0.4443, 0.9701], ["Tm", 0.4125, 0.0122, 0.8187], ["N", 0.0139, 0.2367, 0.6582], ["Tm", 0.1874, 0.0271, 0.8934], ["N", 0.4646, 0.2078, 0.9458], ["O", 0.3733, 0.8982, 0.4569], ["Tm", 0.3781, 0.3551, 0.9191], ["O", 0.9748, 0.4098, 0.8827], ["O", 0.0886, 0.3579, 0.8168], ["N", 0.8451, 0.4571, 0.6882], ["O", 0.9797, 0.1668, 0.5528], ["O", 0.7958, 0.5058, 0.8413], ["N", 0.1683, 0.2134, 0.4937], ["O", 0.884, 0.8465, 0.8839], ["Tm", 0.8811, 0.0532, 0.899], ["Tm", 0.296, 0.9164, 0.6238], ["N", 0.6509, 0.0465, 0.7717], ["Tm", 0.3365, 0.0579, 0.714], ["O", 0.1608, 0.6261, 0.9788], ["Al", 0.5524, 0.9226, 0.6809], ["Tm", 0.5384, 0.5957, 0.8932], ["O", 0.5504, 0.5786, 0.828], ["Tm", 0.5966, 0.987, 0.5665], ["Tm", 0.301, 0.7833, 0.9166], ["Tm", 0.5562, 0.4449, 0.575], ["Tm", 0.3684, 0.6556, 0.659], ["Tm", 0.0438, 0.7933, 0.6756], ["Al", 0.0876, 0.0937, 0.5206], ["O", 0.6162, 0.8285, 0.7212], ["O", 0.972, 0.6752, 0.564], ["O", 0.481, 0.8508, 0.7944], ["N", 0.6487, 0.9327, 0.6348], ["O", 0.4286, 0.6061, 0.727], ["O", 0.5132, 0.334, 0.7177], ["Al", 0.1398, 0.1705, 0.687], ["O", 0.9978, 0.9745, 0.4978], ["Tm", 0.3608, 0.7808, 0.7474]]}, "structure_after_r2scan": {"lattice_angstrom": [[11.229, 0.0, 0.0], [0.0, 11.229, 0.0], [0.0, 0.0, 31.408]], "sites_fractional": [["Ge", 0.9613, 0.9598, 0.4409], ["Ge", 0.2604, 0.2513, 0.4495], ["Ge", 0.9946, 0.477, 0.4389], ["Ge", 0.2586, 0.7765, 0.4524], ["Ge", 0.4905, 0.0042, 0.4462], ["Ge", 0.7415, 0.3022, 0.4517], ["Ge", 0.4598, 0.473, 0.4576], ["Ge", 0.8105, 0.792, 0.441], ["Ge", 0.3697, 0.1255, 0.3984], ["Ge", 0.3664, 0.6213, 0.4067], ["Ge", 0.8613, 0.135, 0.4072], ["Ge", 0.8803, 0.6262, 0.3975], ["Si", 0.1363, 0.3654, 0.3993], ["Si", 0.1252, 0.8777, 0.4001], ["Si", 0.6137, 0.3976, 0.4009], ["Si", 0.6325, 0.8795, 0.4061], ["Si", 0.2482, 0.998, 0.3568], ["Si", 0.2495, 0.4999, 0.3582], ["Si", 0.748, 0.0033, 0.3597], ["Si", 0.7482, 0.5029, 0.3572], ["Ge", 0.9982, 0.2463, 0.3592], ["Ge", 0.0075, 0.7522, 0.3556], ["Ge", 0.5024, 0.2554, 0.3584], ["Ge", 0.503, 0.7502, 0.3622], ["Ge", 0.1264, 0.1236, 0.3128], ["Ge", 0.3736, 0.3764, 0.3128], ["Ge", 0.1264, 0.6236, 0.3128], ["Ge", 0.3736, 0.8764, 0.3128], ["Ge", 0.6264, 0.1236, 0.3128], ["Ge", 0.8736, 0.3764, 0.3128], ["Ge", 0.6264, 0.6236, 0.3128], ["Ge", 0.8736, 0.8764, 0.3128], ["Ge", 0.0014, 0.9986, 0.2671], ["Ge", 0.2486, 0.2514, 0.2671], ["Ge", 0.0014, 0.4986, 0.2671], ["Ge", 0.2486, 0.7514, 0.2671], ["Ge", 0.5014, 0.9986, 0.2671], ["Ge", 0.7486, 0.2514, 0.2671], ["Ge", 0.5014, 0.4986, 0.2671], ["Ge", 0.7486, 0.7514, 0.2671], ["Ge", 0.3736, 0.1236, 0.2225], ["Ge", 0.3736, 0.6236, 0.2225], ["Ge", 0.8736, 0.1236, 0.2225], ["Ge", 0.8736, 0.6236, 0.2225], ["Si", 0.1264, 0.3764, 0.2225], ["Si", 0.1264, 0.8764, 0.2225], ["Si", 0.6264, 0.3764, 0.2225], ["Si", 0.6264, 0.8764, 0.2225], ["Si", 0.2486, 0.9986, 0.1788], ["Si", 0.2486, 0.4986, 0.1788], ["Si", 0.7486, 0.9986, 0.1788], ["Si", 0.7486, 0.4986, 0.1788], ["Ge", 0.0014, 0.2514, 0.1788], ["Ge", 0.0014, 0.7514, 0.1788], ["Ge", 0.5014, 0.2514, 0.1788], ["Ge", 0.5014, 0.7514, 0.1788], ["Ge", 0.1264, 0.1236, 0.1341], ["Ge", 0.3736, 0.3764, 0.1341], ["Ge", 0.1264, 0.6236, 0.1341], ["Ge", 0.3736, 0.8764, 0.1341], ["Ge", 0.6264, 0.1236, 0.1341], ["Ge", 0.8736, 0.3764, 0.1341], ["Ge", 0.6264, 0.6236, 0.1341], ["Ge", 0.8736, 0.8764, 0.1341], ["Ge", 0.0074, 0.9955, 0.0866], ["Ge", 0.2447, 0.2532, 0.0873], ["Ge", 1.0, 0.4984, 0.0908], ["Ge", 0.2464, 0.754, 0.087], ["Ge", 0.5044, 0.9944, 0.0898], ["Ge", 0.7447, 0.2575, 0.0881], ["Ge", 0.5002, 0.4991, 0.0878], ["Ge", 0.7501, 0.7502, 0.0879], ["Ge", 0.3628, 0.1069, 0.0485], ["Ge", 0.3811, 0.6322, 0.0439], ["Ge", 0.8754, 0.1253, 0.0461], ["Ge", 0.8759, 0.6178, 0.0456], ["Si", 0.1219, 0.3859, 0.043], ["Si", 0.1243, 0.8701, 0.0375], ["Si", 0.6143, 0.3709, 0.0418], ["Si", 0.6275, 0.8741, 0.0431], ["Si", 0.2711, 0.9787, 0.9972], ["Si", 0.239, 0.5232, 0.0029], ["Si", 0.7423, 0.0168, 0.0031], ["Si", 0.7545, 0.4912, 0.0025], ["Ge", 0.9487, 0.2978, 0.0058], ["Ge", 0.0178, 0.7095, 0.9936], ["Ge", 0.5091, 0.1946, 0.0026], ["Ge", 0.4893, 0.7712, 0.9932], ["Tm", 0.8493, 0.5332, 0.9118], ["N", 0.94, 0.6909, 0.944], ["O", 0.6872, 0.5637, 0.7616], ["N", 0.402, 0.8676, 0.6777], ["Tm", 0.2752, 0.253, 0.8033], ["Tm", 0.3373, 0.9405, 0.5257], ["N", 0.4157, 0.1569, 0.7705], ["O", 0.8621, 0.2273, 0.7807], ["Al", 0.4036, 0.3442, 0.6752], ["N", 0.8377, 0.3818, 0.9759], ["Al", 0.1028, 0.6346, 0.5952], ["O", 0.0417, 0.9126, 0.7632], ["Tm", 0.241, 0.545, 0.7352], ["O", 0.4031, 0.0321, 0.5896], ["O", 0.1726, 0.0172, 0.5596], ["O", 0.2023, 0.6711, 0.7878], ["O", 0.3208, 0.4445, 0.7928], ["O", 0.3711, 0.9439, 0.8865], ["O", 0.8628, 0.4056, 0.464], ["N", 0.6684, 0.2898, 0.5018], ["Al", 0.8017, 0.8819, 0.6451], ["Tm", 0.6631, 0.2878, 0.9397], ["Al", 0.1528, 0.0177, 0.7777], ["Tm", 0.8213, 0.0733, 0.7405], ["Tm", 0.627, 0.7218, 0.5907], ["O", 0.8523, 0.8965, 0.7003], ["O", 0.2375, 0.2846, 0.8778], ["N", 0.2379, 0.7672, 0.5074], ["O", 0.7706, 0.3305, 0.6197], ["O", 0.2846, 0.2323, 0.6719], ["O", 0.6741, 0.1477, 0.5778], ["O", 0.2129, 0.065, 0.9626], ["O", 0.6663, 0.9123, 0.8947], ["N", 0.7482, 0.7796, 0.8005], ["O", 0.9296, 0.4193, 0.5608], ["Tm", 0.1384, 0.3985, 0.6464], ["O", 0.8235, 0.959, 0.9652], ["O", 0.2108, 0.7158, 0.7013], ["Tm", 0.7712, 0.3899, 0.7523], ["N", 0.6422, 0.1113, 0.9825], ["Tm", 0.3478, 0.6489, 0.5504], ["N", 0.1634, 0.0163, 0.6663], ["N", 0.3756, 0.8838, 0.9771], ["N", 0.1013, 0.4348, 0.715], ["O", 0.7613, 0.7131, 0.6449], ["O", 0.4739, 0.5334, 0.5099], ["Al", 0.7648, 0.8717, 0.8491], ["O", 0.8133, 0.0194, 0.8368], ["N", 0.1546, 0.1631, 0.749], ["Tm", 0.9154, 0.8529, 0.5501], ["Tm", 0.017, 0.7323, 0.7884], ["Tm", 0.8083, 0.2612, 0.556], ["O", 0.2832, 0.9429, 0.7617], ["O", 0.1669, 0.2733, 0.5921], ["N", 0.4765, 0.5949, 0.6021], ["O", 0.0306, 0.1508, 0.8896], ["N", 0.9441, 0.9144, 0.6176], ["Tm", 0.8463, 0.5315, 0.6209], ["O", 0.4872, 0.3066, 0.6293], ["O", 0.0497, 0.517, 0.4889], ["Tm", 0.1053, 0.3756, 0.5383], ["N", 0.4085, 0.3198, 0.462], ["Al", 0.5093, 0.2326, 0.5025], ["O", 0.6201, 0.3088, 0.7844], ["N", 0.0324, 0.5638, 0.641], ["O", 0.2326, 0.7312, 0.6062], ["Tm", 0.5233, 0.0303, 0.9162], ["N", 0.0249, 0.6299, 0.852], ["Tm", 0.6363, 0.1745, 0.6444], ["Al", 0.0123, 0.7527, 0.8935], ["Al", 0.9527, 0.4838, 0.834], ["O", 0.1928, 0.5239, 0.5687], ["O", 0.4606, 0.8194, 0.5565], ["Al", 0.8512, 0.306, 0.6695], ["O", 0.9596, 0.6841, 0.7248], ["O", 0.7114, 0.6735, 0.8869], ["O", 0.5536, 0.4163, 0.908], ["Tm", 0.3435, 0.2094, 0.5947], ["Tm", 0.0374, 0.0869, 0.6129], ["N", 0.4943, 0.0661, 0.4995], ["Tm", 0.6919, 0.1714, 0.8285], ["Tm", 0.5076, 0.4767, 0.7711], ["N", 0.7453, 0.2164, 0.702], ["O", 0.7079, 0.5762, 0.9638], ["O", 0.7515, 0.1915, 0.8956], ["O", 0.2171, 0.0702, 0.8268], ["Tm", 0.0257, 0.3143, 0.7608], ["O", 0.5244, 0.1194, 0.8582], ["O", 0.526, 0.0871, 0.6941], ["Tm", 0.7622, 0.6986, 0.7176], ["Tm", 0.2173, 0.5557, 0.8401], ["Al", 0.0775, 0.2932, 0.8738], ["O", 0.4433, 0.2936, 0.5478], ["O", 0.7156, 0.5594, 0.5661], ["Tm", 0.8727, 0.5639, 0.5205], ["Al", 0.5617, 0.1962, 0.7437], ["Tm", 0.7562, 0.7865, 0.9386], ["O", 0.8408, 0.7374, 0.4922], ["O", 0.7292, 0.8544, 0.5548], ["Al", 0.6307, 0.8796, 0.7739], ["N", 0.1358, 0.8536, 0.9004], ["O", 0.3418, 0.6151, 0.8875], ["Al", 0.7052, 0.6211, 0.8184], ["Al", 0.9867, 0.5414, 0.6989], ["O", 0.3114, 0.47, 0.6686], ["O", 0.9316, 0.4799, 0.7784], ["O", 0.3042, 0.4441, 0.9682], ["Tm", 0.4137, 0.0057, 0.8184], ["N", 0.0014, 0.2322, 0.6648], ["Tm", 0.1903, 0.0375, 0.895], ["N", 0.4668, 0.2114, 0.9474], ["O", 0.3678, 0.901, 0.4549], ["Tm", 0.3755, 0.351, 0.9182], ["O", 0.9733, 0.4035, 0.8867], ["O", 0.0962, 0.366, 0.822], ["N", 0.8411, 0.4668, 0.6893], ["O", 0.9681, 0.1591, 0.5506], ["O", 0.7965, 0.5065, 0.844], ["N", 0.166, 0.2136, 0.4934], ["O", 0.8852, 0.8474, 0.885], ["Tm", 0.8738, 0.0485, 0.9001], ["Tm", 0.2852, 0.9127, 0.6246], ["N", 0.6495, 0.0472, 0.7721], ["Tm", 0.3426, 0.0639, 0.7126], ["O", 0.1577, 0.6288, 0.9817], ["Al", 0.5548, 0.926, 0.6799], ["Tm", 0.5381, 0.5946, 0.893], ["O", 0.5535, 0.5778, 0.8283], ["Tm", 0.5941, 0.9847, 0.566], ["Tm", 0.302, 0.7868, 0.9172], ["Tm", 0.5523, 0.4383, 0.5737], ["Tm", 0.3658, 0.6521, 0.657], ["Tm", 0.0457, 0.8525, 0.6911], ["Al", 0.0846, 0.0944, 0.5203], ["O", 0.6164, 0.8288, 0.7203], ["O", 0.9723, 0.6744, 0.5643], ["O", 0.4889, 0.847, 0.7943], ["N", 0.6523, 0.9472, 0.6347], ["O", 0.4285, 0.605, 0.7259], ["O", 0.5003, 0.3377, 0.7174], ["Al", 0.1321, 0.1659, 0.6908], ["O", 0.0021, 0.9731, 0.496], ["Tm", 0.3689, 0.784, 0.7443]]}, "definitions": "The barrier for holes is the channel's valence edge less the insulator's, and that for electrons is the insulator's conduction edge less the channel's. By our own rule, the glass's valence edge passes over one filled level for every 20 anions, which in oxides usually puts it 0.2 to 0.7 eV under the highest, and with nitrogen can put it further. Its conduction edge passes over up to as many empty levels that are spread over fewer than ten atoms.", "run_times": ["r²SCAN and HSE06 on the channel's crystal in our DFT code (8 atoms): 227 s on 16 vCPUs (AMD EPYC).", "melt, quench and vibrations of the glass with PET-MAD, 6 runs (106 atoms): 1,789 to 2,173 s each on 4 vCPUs (AMD EPYC).", "r²SCAN relaxation of the glass in our DFT code, 6 runs (106 atoms): 152 to 330 s each on 16 vCPUs (AMD EPYC, Intel Xeon).", "levels of the glass in our DFT code, once with HSE06 and twice with dielectric-dependent PBE0, 6 runs (106 atoms): 190 to 588 s each on 16 vCPUs (AMD EPYC, Intel Xeon).", "melt and quench of the insulator on the channel with PET-MAD, 10 runs (231 atoms): 570 to 1,096 s each on 16 vCPUs (AMD EPYC, Intel Xeon).", "r²SCAN relaxation of the stack in our DFT code, 10 runs (231 atoms): 243 to 454 s each on 16 vCPUs (AMD EPYC)."]}